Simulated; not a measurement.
{"formula": "LiBeP", "space_group": "P4/nmm", "property": "point defect", "of": {"defect": "Al on Be's site"}, "method": {"name": "HSE06 supercell at one k-point, with the atoms held where r²SCAN left them after a search in PBEsol, and corrected for its size", "program": "VASP 6.6.1, with our DFT code for the band gap and the permittivities, and pydefect 0.10.1 for the correction"}, "notes": ["Charges from +1 to −1 were calculated, in a supercell of 60 atoms whose images lie 10.1 Å apart. There, at one mean-value k-point, away from Γ, VASP relaxed eight defect structures with PBEsol, and then, with r²SCAN, the best at each charge that the defect held. A relaxation stops, often at its first step in the second functional, once it is predicted to gain under 4 meV more in the first or 8 meV in the second, and that gain is counted. One that runs out of steps may have up to 50 meV left. The size correction (after Kumagai and Oba) uses a static permittivity of 10.9 to 16.4 by axis.", "Only the nearest neighbours are listed, so longer bonds may be left out.", "A shallow level's depth isn't the hybrid's own, since the model takes its mass and permittivity from the study in r²SCAN.", "The remaining notes are on the crystal's structure and ground state.", "The gap in r²SCAN is typically 20 to 30% too narrow, by our tests."], "caution": "Some of these results are doubtful; see the notes after them.", "values": {"host_band_gap_eV": 1.77, "stable_charges": [1, 0], "transition_levels": [{"charges": "+1/0", "above_valence_band_eV": 1.75, "below_conduction_band_eV": 0.02, "kind": "shallow donor"}]}, "structure": {"origin_choice": 2, "cell": {"a": 3.608, "c": 6.003}, "sites": [["Li", "2c", 0.25, 0.25, 0.3535], ["Be", "2a", 0.75, 0.25, 0], ["P", "2c", 0.25, 0.25, 0.783]], "relaxed_in": "r²SCAN", "starting_structure": "a measured one from the Crystallography Open Database"}, "ground_state": {"method": "r²SCAN", "program": "our DFT code", "energy_above_hull_meV_per_atom": 0, "magnetic_order": "none"}, "notes_on_the_results": {"notes": ["VASP then ran HSE06 on two of the defect's structures and on the perfect cell, with the atoms held. Those are the states that were stable in r²SCAN or might become so, and the hybrid hasn't tested any other charge. The valence-band top is the perfect cell's highest level, moved by r²SCAN's step from its k-point to the true top, and the gap of 1.8 eV is HSE06's by our DFT code.", "As the Fermi level rises through the gap, the defect's charge goes from +1 to 0. (+1/0) is shallow: no deeper state of its electron was found, and a hydrogen-like model with a calculated band mass of 0.33 free-electron masses binds it by roughly 0.022 eV. No negative state was found to be stable in the gap.", "Counting from the valence-band top, the study from r²SCAN's energies, in the same gap, has (+1/0) shallow, about 0.022 eV from the conduction-band bottom by a hydrogen-like model.", "At a charge of +1, it has 4 P at 2.31 Å and 4 Be at 2.62 Å, where Be had 4 P at 2.23 Å and 4 Be at 2.55 Å.", "In HSE06 some of the charge is in a band at a charge of 0, so that state is left out.", "At a charge of −1 the extra electrons spread widely from each of the search's usual starting structures that settled in PBEsol, whose conduction band lies too low. A DX centre isn't ruled out.", "These further numbers aren't settled. A state at a charge of 0 isn't counted, since some of the charge is in a band. If it is counted, then by HSE06's own states, at +1 and 0, (+1/0) lies 0.19 eV inside the conduction band. The energy of so spread an electron depends on the cell. At its one k-point, the perfect crystal's lowest empty level lies 0.64 eV above the conduction-band bottom, and the electron gains up to 0.17 eV by exchange with itself."], "on_the_method": {"known_error": "Twenty donors' levels were 0.13 eV from measured ones on average, but the eight deeper than 0.1 eV were 0.3 off and the worst 1.2."}}, "run_times": {"this_property": ["Our DFT code, r²SCAN single point (6 atoms, 128 k-points): 7 s on 4 vCPUs (Intel Xeon Platinum 8259CL).", "Our DFT code, HSE06 single point with band energies (6 atoms, 128 k-points, bands at 3 k-points): 17 s on 16 vCPUs (AMD EPYC).", "Our DFT code, r²SCAN single point with band energies (6 atoms, 216 k-points, bands at 4 k-points): 5 s on 4 vCPUs (AMD EPYC).", "Our DFT code, r²SCAN DFPT Γ-point phonons, permittivity and Born charges with their ground state (6 atoms, 192 k-points, 600-point k-mesh for the density and further k-points of its own for the field's response): 35 s on 4 vCPUs (AMD EPYC).", "pydefect, finite-size charge corrections, 8 runs: 2 s each on 4 vCPUs, summing to 16 s.", "Its runs, timed or not, include those on the perfect crystal, and the semilocal search for the defect's structures."]}}